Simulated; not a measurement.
{"formula": "Y2Mg3Ag4", "space_group": "P-3m1", "property": "optical response and colour of a metal", "method": {"name": "r²SCAN", "program": "dft", "known_error": "In our tests on 21 metals, its reflectance near 633 nm missed the measured one by 4 percentage points in the median, but by 19 to 28 in copper, TiN and AuAl₂, and in an earlier test by 38 in VN."}, "notes": ["The spectrum is that of independent particles, without local fields or spin–orbit coupling. The free electrons' damping isn't calculated, but taken as 0.1 eV. The transitions between bands are smeared by 0.1 eV, and their lifetimes, which would smooth peaks and dips, are left out.", "A reflectance is a flat surface's at normal incidence, and the colour is that of its mirror reflection in daylight. They and ε are means over polarisations. The film is free-standing and has that mean ε, and the sunlight is AM1.5G. The sphere is far smaller than the wavelength, and a value for a range is a mean over photon energy.", "r²SCAN puts the filled d bands of Ag too high, so any transitions from them begin too low, in a true metal by some tenths of an eV.", "The lowest plasmon is taken as the first energy at which ε₁ rises through zero with an ε₂ under 2, or under 5 if that zero is sharp. The strongest peak of energy loss can lie far higher. Over 8 eV ε₁ often grazes zero, so the plasmon can be many eV wide, and another zero could have counted. Its energy hasn't been tested against measurement."], "values": {"unscreened_plasma_energy_of_free_electrons_eV": 4.49, "least_unscreened_plasma_energy_over_polarisations_eV": 4.38, "polarisation_of_plasmon_and_onset": "none, as they are those of the mean ε", "lowest_plasmon_eV": 11.21, "interband_onset_eV": null, "reflectance_percent": {"450 nm": 47, "550 nm": 55, "633 nm": 67, "650 nm": 67}, "permittivity_at_633_nm": {"ε1": -9.8, "ε2": 10}, "interband_ε2": {"0.5 eV": 89, "0.75 eV": 43, "1 eV": 33, "1.25 eV": 23, "1.5 eV": 15, "2 eV": 9.1, "3 eV": 8.4, "5 eV": 5.3}, "plasmonic_quality_−ε1/ε2_at_633_nm": 0.97, "colour_CIELAB": {"L*": 80, "a*": 8, "b*": 10, "C*": 13}, "sunlight_absorbed_by_an_opaque_piece_percent": 34, "daylight_through_a_10_nm_film_percent": 45, "width_of_hyperbolic_range_eV": 0.0, "absorption_of_a_small_sphere_in_water_um2_per_um3": {"400 to 700 nm": 28, "700 to 1350 nm": 5.0}, "mean_interband_ε2_from_800_to_2500_nm": 36}, "structure": {"cell": {"a": 4.871, "c": 9.362}, "sites": [["Y", "2d", "1/3", "2/3", 0.2177], ["Mg", "1a", 0, 0, 0], ["Mg", "2d", "1/3", "2/3", 0.5783], ["Ag", "2c", 0, 0, 0.3546], ["Ag", "2d", "1/3", "2/3", 0.9015]], "relaxed_in": "r²SCAN", "starting_structure": "a calculated one from the Alexandria database"}, "ground_state": {"method": "r²SCAN", "program": "dft", "energy_above_hull_meV_per_atom": 36, "magnetic_order": "none"}, "notes_on_the_results": {"notes": ["The free electrons' plasma energy is 4.49 eV (4.5 across c and 4.4 along c). With the transitions between bands, the lowest plasmon lies at 11.21 eV, where the mean ε₁ rises through zero and ε₂, with the free electrons' part, is 0.76.", "Up to 8 eV, the mean ε₂ of the transitions between bands has a local peak of 8.9 at 2.8 eV. It is already over 1 at 0.3 eV, the lowest energy that is looked at, so no onset is given. A clear window, in which it stays under 1 just above the plasmon, is looked for only where the plasmon lies under 5 eV.", "At 633 nm, depending on the polarisation, it reflects 64% across c and 73% along c, a contrast of 9 points.", "Between 0.5 and 5 eV, a small sphere of it in water absorbs with its most prominent peak at 2.31 eV, where its cross-section for each volume is 34 μm² per μm³ and ε is −2.3 + 6.2i for the polarisation that absorbs most. By 5 eV that cross-section has risen further, to 89. The sphere's plasmon needs ε₁ near −3.5 and a small ε₂.", "From 2.49 eV to 2.73 eV, ε₁ is negative for one polarisation and positive for another. But to count as hyperbolic it has to be larger in size than ε₂ in both, and no such range is 0.05 eV wide. Within that stretch it comes nearest at 2.56 eV, where ε is 0.44 + 8.2i across c and −5.9 + 8.6i along c."]}, "run_times": {"this_property": ["r²SCAN single point with independent-particle optics (9 atoms, 375 k-points, 131 bands, k·p interpolation between the k-points): 64 s on 4 vCPUs (AMD EPYC)."]}}